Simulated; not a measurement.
{"formula": "B6O", "space_group": "R-3m", "property": "relaxed structure and ground state", "method": {"name": "PBEsol", "program": "dft", "in_general": "The crystal is relaxed with density functional theory in a plane-wave PAW code, using PBEsol, a GGA functional, with spin. DFT starts from a learned potential's guess (PET-MAD or PET-OMat) where that lies near the starting structure, and from the starting structure too where the guess goes far. A few collinear magnetic orders are tried wherever a moment survives, and the relaxation keeps the starting symmetry unless such an order lowers it. All this is at 0 K, for perfectly ordered crystals, without zero-point energy, spin–orbit coupling, a Hubbard U or long-range dispersion forces."}, "structure": {"cell": {"a": 5.366, "c": 12.258}, "sites": [["B", "18h", 0.1104, 0.8896, 0.3876], ["B", "18h", 0.1579, 0.8421, 0.1404], ["O", "6c", 0, 0, 0.1216]], "relaxed_in": "PBEsol", "starting_structure": "a measured one from the Crystallography Open Database", "before_relaxation": {"space_group": "R-3m", "cell": {"a": 5.374, "c": 12.331}, "sites": [["B", "18h", 0.1123, 0.8877, 0.3877], ["B", "18h", 0.152, 0.848, 0.138], ["O", "6c", 0, 0, 0.125]]}}, "values": {"volume_Å3_per_atom": 7.28, "density_g_per_cm3": 2.64, "formation_energy_eV_per_atom": -0.724, "band_gap_eV": 1.84, "least_direct_gap_eV": 1.84, "magnetic_order": "none"}, "measured": ["Measured at an unlisted temperature: a = 5.374 Å and c = 12.331 Å (AIP Conference Proceedings 231, 201, 1991; COD 1540089). The relaxed volume is 0.9% smaller. In the measured cell, the relaxed fractional coordinates put every atom within 0.07 Å of its measured place."], "notes_on_the_results": {"notes": ["Relaxed B₆O: space group R-3m, 14 atoms in the primitive cell, 7.28 Å³ per atom, 2.64 g/cm³", "Neighbours: B1 has 6 B (1 at 1.69, 4 at 1.78 and 1 at 1.80 Å). B2 has 1 O at 1.49 Å and 5 B (2 at 1.75, 2 at 1.78 and 1 at 1.80 Å). O has 3 B at 1.49 Å.", "Formation energy: −0.724 eV per atom, from α-rhombohedral B (space group R-3m) and O₂ molecules.", "Magnetism: no moments survive from a start with parallel spins.", "Band gap (PBEsol): 1.84 eV, direct, at the zone-boundary point k = (0, 0, 1.5). Here k is in the reciprocal axes of the conventional cell."]}, "run_times": {"this_calculation": ["PBEsol single point, 2 runs (14 atoms): 7 s (432 k-points) and 10 s (108 k-points, spin-polarised) on 4 vCPUs (AMD EPYC).", "PBEsol relaxation (14 atoms, 108 k-points, 6 steps): 10 s on 4 vCPUs (AMD EPYC).", "PBEsol single point with band energies, 2 runs (14 atoms, 108 k-points): 5 s (bands at 8 k-points) and 8 s (bands at 66 k-points) on 4 vCPUs (AMD EPYC).", "Together these used 2.7 vCPU-minutes."]}}